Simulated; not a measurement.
{"formula": "NbNi9Ga2", "space_group": "P4/mmm", "property": "magnetic ground state among collinear orders", "method": {"name": "r²SCAN", "program": "dft", "known_error": "On metals of V to Ni other than oxides and halides in our tests, it told rightly whether a magnet has a net moment or is an antiferromagnet in 82 of 96, made strong magnets' net moments 14% too large on average, and gave moments to 13 of 22 that have no magnetic order. Its competing phases and elements may have used any of our builds. Put on one zero, their energies agreed within 0.13 meV per atom in nine of ten, but about one magnetic run in fifty ended in another state."}, "notes": ["The moments are spins alone, and a site's is that within a sphere whose radius is about 0.4 of its atom's shortest bond.", "A label such as Ni2 counts that element's sites, in the structure's order.", "Moments that are too large can reverse the polarisation's sign, as they do in iron.", "In our tests r²SCAN made most magnetic metals' net moments too large, a few by over half. A weak moment can be several times too large, and even a large one may not be real."], "caution": "Some of these results are doubtful; see the notes after them.", "values": {"magnetic_order": "ferromagnetic", "kind_of_order_is_decided_in_this_method": false, "net_moment_μB_per_formula_unit": 0.78, "magnetisation_T": 0.067, "site_moments_μB": {"Nb": -0.03, "Ni2": 0.22, "Ni3": 0.19, "Ni4": 0.04}, "spin_polarisation_at_fermi_level_percent": -72, "list_of_orders": [{"order": "parallel spins", "energy_meV_per_magnetic_atom": 0}, {"order": "spins opposed in all of the Ni3–Ni3 pairs at 7.13 Å", "energy_meV_per_magnetic_atom": 0.5}, {"order": "no moments", "energy_meV_per_magnetic_atom": 5.7}]}, "structure": {"cell": {"a": 3.589, "c": 10.591}, "sites": [["Nb", "1a", 0, 0, 0], ["Ni", "1c", 0.5, 0.5, 0], ["Ni", "2e", 0, 0.5, 0.5], ["Ni", "2h", 0.5, 0.5, 0.3365], ["Ni", "4i", 0, 0.5, 0.1711], ["Ga", "2g", 0, 0, 0.3385]], "relaxed_in": "r²SCAN", "starting_structure": "a calculated one, made by putting other elements into a structure from the Materials Project or the Crystallography Open Database and relaxing it with the learned potential PET-OMat"}, "ground_state": {"method": "r²SCAN", "program": "dft", "energy_above_hull_meV_per_atom": 0}, "notes_on_the_results": {"notes": ["By their coarse meshes of k-points, the list's energies can be several meV off.", "The polarisation is averaged over about 0.1 eV, and is negative since it favours the minority spin.", "The magnetic order is undecided, since the lowest states are too close to rank with confidence. One of them has opposed spins and no net moment, and the values are for another. DFT often gives a metal weak moments that the real one lacks, so this one's may not be real.", "This is the lowest state found from 13 collinear starts. The list's distances and energies, per magnetic atom, are from rougher runs with fewer k-points, on the structure relaxed from parallel spins. With the full k-points, and relaxed only where that promised a gain, the best other state lies 0.1 meV per magnetic atom higher. The atoms that count as magnetic here are 4/9 of the Ni."]}}